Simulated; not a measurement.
{"formula": "IrNb3(PO4)6", "space_group": "R3", "property": "Mössbauer parameters", "of": {"nucleus": "193Ir"}, "method": {"name": "r²SCAN", "program": "dft", "known_error": "These runs use's own PAW data, which differ from the ground state's."}, "notes": ["Spin–orbit coupling is left out, which can move the gradients at and beside Ir. In our tests it moved some heavy elements' by next to nothing, and Bi's in Bi₂Se₃ by over half.", "The remaining notes are on the crystal's structure and ground state.", "In our tests on compounds of Rh, Ir, Pd, Pt or Au with oxygen or a halogen, the gap in r²SCAN was typically 30 to 50% narrower than HSE06's, which may itself be too wide.", "With spin–orbit coupling a gap in r²SCAN is usually too narrow, so it needn't be nearer the real one than the gap without."], "values": {"sites": {"Ir": {"isomer_shift_mm_per_s": -2.7, "quadrupole_splitting_mm_per_s": -0.03, "Vzz_1e21_V_per_m2": -0.22, "asymmetry": 0, "Vzz_axis": "along c"}}}, "structure": {"cell": {"a": 8.592, "c": 22.291}, "sites": [["Ir", "3a", 0, 0, 0.002], ["Nb", "3a", 0, 0, 0.2171], ["Nb", "3a", 0, 0, 0.4991], ["Nb", "3a", 0, 0, 0.7138], ["P", "9b", 0.0053, 0.2808, 0.105], ["P", "9b", 0.0067, 0.7179, 0.6079], ["O", "9b", 0.0067, 0.8188, 0.5508], ["O", "9b", 0.0041, 0.8153, 0.2664], ["O", "9b", 0.0565, 0.2152, 0.7605], ["O", "9b", 0.0719, 0.2209, 0.0525], ["O", "9b", 0.1471, 0.4786, 0.1167], ["O", "9b", 0.1587, 0.4743, 0.8297], ["O", "9b", 0.1764, 0.7146, 0.3278], ["O", "9b", 0.188, 0.7354, 0.614]], "relaxed_in": "r²SCAN", "starting_structure": "a guess, made by putting other elements into another crystal's structure, and relaxing or resizing it with learned potentials"}, "ground_state": {"method": "r²SCAN", "program": "dft", "energy_above_hull_meV_per_atom": 0, "magnetic_order": "none"}, "notes_on_the_results": {"notes": ["The parameters are for atoms at rest. Velocities are for the γ ray of 73 keV. The splitting has the sign of eQVzz, for the ground level's tabulated quadrupole moment Q of +751 mb (Stone, IAEA, INDC(NDS)-0833, 2021).", "By Löwdin's projections in the DFT code, Ir's d orbitals hold 7.18 electrons, and dxy + dx²−y² − (dxz + dyz)/2 − dz² is 0.00, with z along the axis of Vzz. These counts move charge from anions to cations, so they compare only between sites with like neighbours, and to about 0.03 electron. A positive imbalance makes Vzz more positive, but uneven p orbitals, which aren't counted, often outweigh it.", "The isomer shift is against Ir metal, from the density at the nucleus by a straight line that is fitted to the measured shifts of 7 sites. So few sites make the known error itself unsure, and five of them are complex ions, which we calculated in salts of our own choice."]}, "run_times": {"this_property": ["r²SCAN single point with electric field gradients (34 atoms, 98 k-points): 40 s on 4 vCPUs (Intel Xeon).", "r²SCAN single point (34 atoms, 98 k-points): 25 s on 16 vCPUs (AMD EPYC).", "Together these used 9.3 vCPU-minutes."]}}